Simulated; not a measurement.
{"title": "A matched pair for the selective deposition of HfO₂: HfCp₂Cl₂, with no inhibitor, on Cu(111) and on TiO₂", "precursor": "HfCp₂Cl₂ [dichlorobis(cyclopentadienyl)hafnium]", "series": ["Selective deposition: each precursor, with no inhibitor, on two surfaces. The first is bare Cu(111), and the second is amorphous TiO₂ with 4.1 OH per nm²", "Selective deposition: HfCp₂Cl₂ [dichlorobis(cyclopentadienyl)hafnium], with no inhibitor, on two surfaces. The first is bare Cu(111), and the second is each member in turn"], "method": "Plane-wave PAW DFT, on periodic slabs. Learned potentials quenched any glass and proposed the poses and paths, and r²SCAN+rVV10 refined the lowest, so it gives the structures, bond lengths and charges. The other functionals' energies are single points on those structures, with hybrids only where the slab has a gap. A lower pose or path may exist, and only a few sorts of first reaction were searched.", "known_errors": "Such calculations failed our test of whether they predict a measured selectivity. A kinetic rule, which we fixed beforehand, turned their energies into a call of growth on one surface, on the other, or with no selectivity. It was right for 22 of 50 published cases (44%), where always saying “no selectivity” is right for 25. Of the 25 selective cases it got 6 and had 3 backwards, and it called 9 of the other 25 selective. Where all the functionals agreed it was right for 19 of 38. On 24 further cases it got 11, as does that same guess. This tests the slabs, the energies and that rule together, and says nothing of any one energy's accuracy. The simpler comparisons of rates that are given here weren't tested themselves, and neither they nor the methods' agreement should be read as a forecast of whether or where a film grows. Each surface is one small, ideal patch, which is taken to stay as it is. A rate is that of the most reactive site that was found, however scarce, so a face with few such sites can seem as reactive as one with many. Steps, grain boundaries, dirt, later reactions, the precursor's decomposition in the gas and the growth of nuclei are left out, so a ratio of first steps' rates isn't a film's selectivity. This method's transition states missed our check against measurements: r²SCAN+rVV10 put 18 of 19, mostly of small molecules on silicon and metals, lower against the gas than experiments do, and was off by 0.38 eV on average (76% of their mean size, or 3.7 decades in a rate at 250 °C), and rev-vdW-DF2 by 0.30 eV (59%). A second check judged r²SCAN+rVV10's mean errors by pass marks that we fixed beforehand. Its measurements are mostly of small molecules, and its desorptions mostly of weakly bound ones, near 200 K. The 55 free-energy barriers to desorption from metals were 22% off, mostly too high, which passes, but is no better than guessing one value for all (rev-vdW-DF2 was 30% off, mostly too low, and misses). Without Au and Ag r²SCAN+rVV10's error is 32%, which would miss. The 31 on bare oxides and graphite were 18% off, which passes (rev-vdW-DF2 was 29% off, and misses). The 20 prefactors of desorption were 1.5 decades off, mostly too high, which only just passes, but is no better than guessing one value for all. The 16 free-energy barriers to a first reaction on metals were 26% off, mostly too low, which misses (rev-vdW-DF2 was 26% off, mostly too low, and misses). The 14 free-energy barriers to a layer's decomposition on metals were 51% off, mostly too high, which misses, and is no better than guessing one value for all (rev-vdW-DF2 was 50% off, and misses). The worst was four times too high, in a perfect layer that left its fragments no free site, and 3 more layers gave no value. The 10 chances that a precursor reacts at a collision were 4.2 decades off, too high in 8, which misses, and is no better than guessing one value for all (rev-vdW-DF2 was 4.0 decades off, too high in 8, and misses). About half of those references are our estimates from the dose that saturates a face, whereas the calculation is for its best site. The 12 chances that H₂ or CH₄ reacts at a collision with a metal were 1.6 decades off, too high in 12, which passes (rev-vdW-DF2 was 1.0 decades off, too high in 10, and passes). The 43 full layers' densities were 27% off, which misses. On metals the outcome was right for 42 of 43 molecules that react on heating, and 18 of 27 that leave whole, which misses. Another 5 of its slowest cases hadn't ended. No rate was checked for a precursor of Mo, Ru or Hf, on a native oxide, or for any precursor on a layer.", "definitions": "Energies are electronic ones, in eV, with no zero-point term. A binding energy, a top and a reaction energy count from the surface and the molecule apart, and are negative where they lie lower. A reaction's top is its highest saddle, or what stands in for one, and its products may lie higher still. Its barrier is that top above the whole molecule's bound state, as it's given. No barrier was searched between that state and the gas or a path's start, so the desorption barrier is taken as the binding's size. A reaction's values are those of the site where its path was followed, and its product may lie lower at another. A table of the fastest reaction's rates takes each method's own fastest at each temperature. A star marks what is bound to the surface, and ·H a molecule or ligand that has taken up a hydrogen.", "rates": {"about": "Rates are by transition-state theory, from each named method's energies on r²SCAN+rVV10's structures, with a value for each temperature. The spread is the range of the methods' logarithms. rev-vdW-DF2 and optB88-vdW are close kin, so their agreement shows little. Gases are ideal, with their translation, rigid rotation, symmetry number and spin. Calculated vibrations are r²SCAN+rVV10's harmonic ones, of the whole molecule and of the surface's light atoms that it engages. A small imaginary one counts as real, and any under 50 cm⁻¹ is raised to that. Estimated vibrations come from a rule of ours, which turns a gas's rigid motions into soft vibrations and is fitted to calculated ones, so their prefactors are only typical ones. On 919 calculated states, most of them outside that fit, it misses the free energy's thermal part by 12% on average (about 13-fold in a rate at 280 °C), and by far more with bulky ligands, so it's shifted to match a like calculated state where there is one. Every site is taken to cover 0.2 nm², to match the calculated one, to ignore its neighbours and to trap each molecule that strikes it while it's empty. Desorption follows from that by detailed balance. “At once” marks a constant over kT/h, about 10¹³ s⁻¹, where this theory fails and no spread is given. A reaction's rate is how fast an unreacted site is converted for good, if that were its only reaction. A product can fall back until its by-product leaves, or until a further step uses it up, which is assumed to take a second. Only the time that a site spends unreacted is counted, so a rate can exceed that step's. An H atom that splits off an arriving molecule on a metal is assumed not to return. The rate includes the wait for a molecule, so it can't exceed the collisions, and methods that all reach that limit may still differ on the barrier. Tunnelling, other conformers and a weakly bound molecule's free gliding are left out, so the spread isn't the whole error. These are single steps on an ideal face, and not rates of growth.", "celsius": [150, 250, 350], "pressures_Pa": {"precursor": 10}}, "surfaces": {"Cu(111)": {"is": "bare Cu(111)", "work_function_eV": {"r²SCAN+rVV10": 4.93}}, "TiO₂": {"is": "amorphous TiO₂ with 4.1 OH per nm²", "note": "This is one patch of 1.5 nm² of one glass, whose sites differ from each other and from other patches'. It has a hollow about 5 Å deep. In r²SCAN+rVV10 its three water molecules gain 1.35, 1.05 and 0.44 eV in turn, so the last is too weakly bound to stay even in moist air, and the second would probably desorb in a hot, dry reactor.", "slab's_band_edges_from_the_vacuum_eV": {"r²SCAN+rVV10": {"highest_filled": -7.81, "lowest_empty": -4.6}, "HSE06-D3(BJ)": {"highest_filled": -8.55, "lowest_empty": -4.15}}}}, "precursor_on_the_clean_surfaces": {"Cu(111)": {"cell": "0.88 nm², 64 atoms before the gas, 4×4 k-points and 510 eV", "whole_molecule": {"held_by": "1 bond between its Cl and the face's Cu", "shortest_distances_Å": {"its Cl to the face's Cu": 2.51}, "bader_charge_of_the_bound_molecule_e": -0.02, "binding_energy_eV": {"r²SCAN+rVV10": -1.0, "rev-vdW-DF2": -0.75, "optB88-vdW": -0.94, "spread": "0.25 eV (25%)"}, "vibrations": "calculated", "desorption": {"log10_prefactor_per_second_at_250_C": 17.2, "log10_rate_constant_per_second": {"r²SCAN+rVV10": [6.4, 8.5, 9.9], "rev-vdW-DF2": [9.3, 10.9, 11.9], "optB88-vdW": [7.2, 9.1, 10.4], "spread": [2.9, 2.4, 2.0]}}}, "fastest_reaction_by_r²SCAN+rVV10_at_250_C": {"equation": "HfCp₂Cl₂ → C₁₀H₉Cl₂Hf* + H*, by C–H scission", "doubts": ["Some of these results are doubtful; see the notes after them."], "sort": "scission of one of its C–H bonds", "lengths_at_its_top_Å": {"C–H, parting": 1.64}, "bader_charge_of_the_gas's_atoms_at_its_end_e": -0.86, "reaction_energy_eV": {"r²SCAN+rVV10": -0.9, "rev-vdW-DF2": -0.19, "optB88-vdW": -0.17, "spread": "0.73 eV (81%)"}, "vibrations": "calculated", "log10_prefactor_per_second_at_250_C": 12.1, "notes_on_the_results": {"doubts": ["By r²SCAN+rVV10 at 250 °C its H could return within a second, so its rate holds only if that H is carried off."]}}, "other_reactions": [{"equation": "HfCp₂Cl₂ → Hf(C₅H₅)₂Cl* + Cl*", "r²SCAN+rVV10": {"reaction_energy_eV": -0.88}, "notes_on_the_results": {"doubts": ["At 250 °C its product mostly falls back."]}}, {"equation": "HfCp₂Cl₂ → Hf(C₅H₅)Cl₂* + C₅H₅*", "doubts": ["Some of these results are doubtful; see the notes after them."], "r²SCAN+rVV10": {"reaction_energy_eV": -1.23}, "notes_on_the_results": {"doubts": ["At 250 °C its product mostly falls back.", "A stretch of its way has no located saddle, and a higher one may lie there.", "One of its bonds parts where no saddle was located, so its saddle is that of another stage.", "On its path the molecule comes near its periodic image, so the values include that contact."]}}]}, "TiO₂": {"cell": "1.46 nm², 117 atoms before the gas, 1×1 k-points and 540 eV", "whole_molecule": {"held_by": "1 bond between its Hf and the face's O, 1 bond between its Cl and the face's Ti and 2 hydrogen bonds between its Cl and the face's H", "shortest_distances_Å": {"its Hf to the face's O": 2.14, "its Cl to the face's Ti": 2.54, "its Cl to the face's H": 2.23}, "its_most_stretched_bond": "Hf–Cl, by 13%", "bader_charge_of_the_bound_molecule_e": 0.08, "binding_energy_eV": {"r²SCAN+rVV10": -1.42, "rev-vdW-DF2": -1.18, "optB88-vdW": -1.49, "HSE06-D3(BJ)": -1.66, "ωB97M-V": -1.52, "spread": "0.48 eV (34%)"}, "vibrations": "calculated", "desorption": {"log10_prefactor_per_second_at_250_C": 18.9, "log10_rate_constant_per_second": {"r²SCAN+rVV10": [3.6, 6.5, 8.5], "rev-vdW-DF2": [6.4, 8.8, 10.4], "optB88-vdW": [2.7, 5.8, 7.9], "HSE06-D3(BJ)": [0.7, 4.2, 6.5], "ωB97M-V": [2.4, 5.6, 7.7], "spread": [5.7, 4.6, 3.9]}}}, "fastest_reaction_by_r²SCAN+rVV10_at_250_C": {"equation": "O–H* + HfCp₂Cl₂ → O–Hf(C₅H₅)₂Cl* + HCl", "doubts": ["Some of these results are doubtful; see the notes after them."], "sort": "exchange of its Cl with the face's O–H", "lengths_at_its_top_Å": {"O–H, parting": 0.97, "H–Cl, forming": 2.22, "Hf–O, forming": 2.77}, "reaction_energy_with_the_by_product_in_the_gas_eV": {"r²SCAN+rVV10": -0.41, "rev-vdW-DF2": -0.32, "optB88-vdW": -0.53, "HSE06-D3(BJ)": -0.57, "ωB97M-V": -0.46, "spread": "0.25 eV (61%)"}, "the_same_with_the_product_settled_to_a_lower_form_which_the_rates_do_not_use_eV": {"r²SCAN+rVV10": -0.57, "rev-vdW-DF2": -0.52, "optB88-vdW": -0.8, "HSE06-D3(BJ)": -0.83, "ωB97M-V": -0.65, "spread": "0.31 eV (54%)"}, "desorption_barrier_of_the_by_product_eV": {"r²SCAN+rVV10": 0.63, "rev-vdW-DF2": 0.56, "optB88-vdW": 0.65, "HSE06-D3(BJ)": 0.67, "ωB97M-V": 0.58, "spread": "0.11 eV (17%)"}, "vibrations": "calculated", "log10_prefactor_per_second_at_250_C": 12.7, "notes_on_the_results": {"doubts": ["Another proposed path, which might be lower, came to nothing in DFT.", "One of its bonds parts where no saddle was located, so its saddle is that of another stage.", "A path with a saddle 0.30 eV lower was passed over, for its poorer product or its other stages."]}}, "other_reactions": [{"equation": "HfCp₂Cl₂ → Hf(C₅H₅)₂Cl* + Cl*", "doubts": ["Some of these results are doubtful; see the notes after them."], "r²SCAN+rVV10": {"reaction_energy_eV": -1.46}, "notes_on_the_results": {"doubts": ["At 250 °C its product mostly falls back.", "Its reaction energy is that of a lower form of the product, to which no way was calculated."]}}, {"equation": "O–H* + HfCp₂Cl₂ → O–Hf(C₅H₅)Cl₂* + CpH, with further changes of bonds", "r²SCAN+rVV10": {"reaction_energy_with_the_by_product_in_the_gas_eV": -0.97}, "notes_on_the_results": {"doubts": ["Bonds other than its own changed too, and the energies include that."]}}]}}, "comparison": {"about": "These are calculated steps on ideal slabs, and no forecast of whether or where a film grows, even where the methods agree. A rule that we built on such steps called 22 of 50 published cases of selective deposition rightly (44%), where always saying “no selectivity” gets 25. What follows comes from the same states as the rates above. The precursor's uptake is how often an empty site gains it for at least a second. Where the bound molecule stays that long, every collision is assumed to count, less any that a calculated saddle before that state turns back. Otherwise it's the collisions times the chance of its likeliest reaction that leaves its central atom there. It has a range where a product can fall back or carry that atom off, or where the whole molecule, if it ignored its neighbours, would fill most sites but leaves within a second, as the further step that uses that state up takes a second or no time. Where r²SCAN+rVV10 has a by-product leave within that second, its calculated exit is the further step, and gives no range.", "log10_of_the_precursor's_uptake_on_Cu(111)_over_that_on_TiO₂": {"r²SCAN+rVV10": ["-3.1 to 0.0", "-4.9 to 0.5", "-5.3 to 1.0"], "rev-vdW-DF2": ["-10.2 to -2.2", "-10.7 to -1.6", "-9.8 to -1.1"], "optB88-vdW": ["-9.2 to -2.0", "-10.6 to -2.5", "-9.3 to -2.3"], "spread": [7.1, 5.8, 4.5]}, "at_250_C": "By r²SCAN+rVV10, on Cu(111) the precursor is taken up by reacting (HfCp₂Cl₂ → C₁₀H₉Cl₂Hf* + H*, by C–H scission), at about 10^-1 s⁻¹, or at about 10^4 s⁻¹ if the product of another path (HfCp₂Cl₂ → Hf(C₅H₅)₂Cl* + Cl*), which can fall back, is used up at once. On Cu(111) that holds only if the H that it loses doesn't return, which is unlikely unless it reacts further, as the step is uphill in free energy even with that H gone as H₂. On TiO₂ the precursor is taken up by reacting (O–H* + HfCp₂Cl₂ → O–Hf(C₅H₅)₂Cl* + HCl), at about 10^4 s⁻¹. On TiO₂ part of that reaction's way has no calculated top, so the rate may be too high. Its calculated uptake is left undecided between the two by r²SCAN+rVV10, but at least tenfold faster on TiO₂ by rev-vdW-DF2 and optB88-vdW."}, "run_times": {"about": "Measured hours of all the calculations that this pair draws on, most of which other records share. A card is a GPU.", "programs": ["dft", "dft", "PET-MAD-S 1.6.0", "simple-dftd3 1.7"], "r²SCAN+rVV10": {"core_hours": 1020.16, "card_hours": 0.29}, "rev-vdW-DF2": {"core_hours": 36.71}, "optB88-vdW": {"core_hours": 39.68}, "HSE06-D3(BJ)": {"core_hours": 58.32, "card_hours": 0.01}, "ωB97M-V": {"core_hours": 249.5, "card_hours": 0.02}, "searches, and other runs": {"core_hours": 235.49, "card_hours": 0.14}}}